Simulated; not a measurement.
{"formula": "ScCuZn3", "space_group": "P2_1/m", "property": "plasma frequency and Fermi velocity", "method": {"name": "r²SCAN", "program": "The DFT code and BoltzTraP2 26.3.1", "known_error": "In our tests on 28 metals, its plasma frequencies missed the measured ones by 13% in the median and were mostly too high, most of all in the magnets Fe and FeSn, at 1.7 and 2.6 times the measured."}, "notes": ["BoltzTraP2 interpolated the bands from 7844 irreducible k-points. The sums over the Fermi surface are at 300 K, without spin–orbit coupling. The plasma frequency is Drude's, unscreened. All electrons are taken to have one mean free path λ, which isn't calculated. Correlations that make electrons heavier are left out."], "structure": {"cell": {"a": 5.005, "b": 5.102, "c": 6.526, "beta": 112}, "sites": [["Sc", "2e", 0.2124, 0.25, 0.1361], ["Cu", "2e", 0.624, 0.25, 0.9649], ["Zn", "2e", 0.681, 0.25, 0.6136], ["Zn", "4f", 0.21, 0.0041, 0.6871]], "relaxed_in": "r²SCAN", "starting_structure": "a calculated one from the Alexandria database"}, "values": {"plasma_frequency_eV": 4.46, "rms_fermi_velocity_1e5_m_per_s": 5.4, "resistivity_times_mean_free_path_1e-16_ohm_m2": 14.6, "lowest_plasma_frequency_eV": 4.14, "highest_plasma_frequency_eV": 4.76, "resistivity_times_mean_free_path_along_best_axis_1e-16_ohm_m2": 13.1, "resistivity_times_mean_free_path_along_worst_axis_1e-16_ohm_m2": 17.4}, "ground_state": {"method": "r²SCAN", "program": "dft", "energy_above_hull_meV_per_atom": 74, "magnetic_order": "none"}, "notes_on_the_results": {"notes": ["The plasma frequency is 4.76 eV along b, 4.46 at 9° from a and 4.14 at 9° from the normal to the ab plane, with a root mean square of 4.46. On their own k-mesh, these sums have 0.40 states per eV and atom at the Fermi level.", "The resistivity times λ is 13.1 × 10⁻¹⁶ Ω m² along b, 13.9 at 2° from a and 17.4 at 2° from the normal to the ab plane, with a harmonic mean of 14.6."]}, "run_times": {"this_property": ["r²SCAN single point with band energies, 14 runs (10 atoms, 280 k-points): from 9 s (bands at 144 k-points) to 37 s (bands at 1,569 k-points) on 16 vCPUs, summing to 5.0 min.", "BoltzTraP2, band interpolation and Boltzmann transport, 4 runs (10 atoms): from 7 s (7 bands, 360 irreducible k-points) to 34 s (8 bands, 2,680 irreducible k-points) on 4 vCPUs (Intel Xeon), summing to 62 s.", "BoltzTraP2, band interpolation and Boltzmann transport (10 atoms, 8 bands, 7,844 irreducible k-points): 4.9 min on 32 vCPUs (AMD EPYC).", "Together these used 4.0 vCPU-hours."]}}